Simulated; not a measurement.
{"material": "amorphous B₅₂H₂₃N₁₅Si₁₀ at 2.345 g/cm³", "family": "covalent amorphous films", "design": {"base": "B", "second": "Si", "second_percent": 10, "third": "H", "third_percent": 23, "fourth": "N", "fourth_percent": 15, "packing": 96}, "nominal_atomic_percent": {"B": 52.0, "H": 23.0, "N": 15.0, "Si": 10.0}, "method": "One cell of this glass, which learned potentials quenched from the melt and DFT then relaxed. One cell's values scatter about the glass's. Springs hindered gas molecules from forming while it was hot, and where there is Si they also hinder any O from bonding to C or H. The density is an input. So fast a quench leaves far more dangling bonds than a real film has, and the composition may really crystallise or unmix. VASP then calculated the cells in r²SCAN+rVV10 at one k-point, without spin. A cell counts as relaxed if no force is over 0.15 eV/Å. A learned potential proposes how the ions follow a strain or a field, and directions in which it slides are pinned. That can leave one cell's modulus a fifth too high. The moduli are Voigt's averages, an upper bound. Neighbours are counted within 0.4 Å of the sum of their covalent radii but not across four-membered rings, and their means are over the atoms other than hydrogen. The mean bond length averages each kind of bond's median, and leaves out bonds to hydrogen. The formation energy is from the elements' crystals and molecules, whose runs had their own cutoff and k-meshes, with no correction. The electrons' responses are plain r²SCAN's. The spectrum is of independent electrons on a finer mesh, with the empty bands raised by HSE06's shift. The index is at 633 nm, from ε∞ in a finite field, with that spectrum's dispersion. A defect's absorption can pull a cell's index below √ε∞.", "check_against_measurements": {"summary": "Against measurements on deposited films, at their measured densities, this method's mean error, and its root-mean-square error in a change, were: Young's modulus 15% high and 31% (9 cases, and 4 with no value); index 31% high and 76% (10 cases, and 7 with no value); dielectric constant κ 4% low and 23% (13 cases, and 1 with no value). Over amorphous materials of all sorts, they were 1% high and 2% for 50 bond lengths, and 1% high and 13% for 53 coordination numbers. The index did no better than predicting no change. No formation energy or thermal conductivity was compared.", "properties": {"Young's modulus": {"bar": "missed, with an error in a change of 31%, against a bar of 22% and 143% for predicting no change", "least_change_taken_as_resolved": "37%"}, "dielectric constant κ": {"bar": "missed, with an error in a change of 23%, against a bar of 15% and 40% for predicting no change", "least_change_taken_as_resolved": "27%"}, "mean bond length": {"bar": "missed, with an error in a change of 2.7% among films, against a bar of 2% and 22% for predicting no change", "least_change_taken_as_resolved": "4%"}, "mean coordination number": {"bar": "missed, with an error in a change of 13% (15% among films), against a bar of 10% and 69% for predicting no change", "least_change_taken_as_resolved": "17%"}}, "failed": {"refractive index": "an error in a change of 76%, against a bar of 3.5% and 18% for predicting no change"}}, "atoms_in_the_cell": {"B": 61, "H": 27, "N": 18, "Si": 12}, "density_g_per_cm3": 2.345, "youngs_modulus_gpa": 227.879, "mean_coordination": 4.802, "mean_bond_length_angstrom": 1.755, "formation_energy_ev_per_atom": -0.136, "pressure_gpa": 6.42, "bulk_modulus_gpa": 149.083, "shear_modulus_gpa": 91.5, "failures": [], "structure_from_the_learned_potential": {"cubic_cell_side_angstrom": 9.667, "positions_angstrom": {"B": [[8.727, 4.485, 6.168], [3.706, 6.265, 8.193], [2.354, 5.436, 1.639], [4.739, 3.303, 5.405], [6.885, 9.402, 5.66], [6.177, 8.473, 7.026], [6.711, 1.859, 0.996], [5.628, 2.877, 3.009], [1.096, 3.675, 9.024], [8.611, 9.371, 6.041], [2.606, 0.45, 6.239], [4.536, 7.114, 4.093], [9.283, 5.544, 4.934], [2.342, 3.143, 3.453], [0.278, 9.475, 2.139], [0.854, 0.83, 4.086], [3.546, 0.262, 4.771], [3.347, 4.755, 7.451], [7.463, 7.718, 8.017], [7.537, 0.899, 8.37], [7.772, 3.937, 1.928], [3.228, 5.978, 4.434], [1.267, 4.574, 0.711], [8.319, 9.022, 8.816], [3.473, 4.753, 5.684], [8.026, 6.79, 5.333], [2.831, 3.22, 5.077], [3.521, 7.406, 9.478], [9.402, 5.362, 0.493], [3.685, 1.804, 5.653], [9.018, 8.298, 7.367], [2.642, 7.66, 8.042], [2.275, 1.73, 2.283], [2.04, 2.345, 6.315], [9.035, 0.416, 7.559], [2.507, 0.251, 3.348], [0.679, 5.376, 2.046], [1.996, 4.248, 6.461], [6.253, 0.545, 7.19], [0.605, 5.23, 6.405], [4.829, 8.835, 4.486], [2.826, 7.11, 1.4], [8.429, 1.497, 2.661], [6.471, 6.336, 2.359], [4.051, 3.409, 8.272], [2.034, 8.178, 0.129], [2.165, 6.157, 3.064], [2.302, 3.322, 7.9], [9.15, 6.958, 4.08], [3.085, 9.193, 7.545], [4.499, 1.176, 1.568], [7.663, 7.959, 6.329], [1.937, 9.343, 4.821], [3.528, 1.698, 3.675], [6.593, 9.103, 8.579], [9.045, 5.63, 3.091], [3.082, 4.69, 3.065], [4.853, 4.193, 6.817], [1.157, 2.436, 4.711], [5.704, 4.144, 0.657], [7.731, 1.083, 6.545]], "H": [[9.394, 9.42, 5.195], [7.781, 2.108, 5.993], [1.245, 3.225, 0.647], [8.783, 8.867, 0.211], [6.133, 6.149, 0.283], [0.139, 3.093, 4.889], [0.599, 8.343, 2.198], [1.142, 1.837, 1.951], [3.741, 3.133, 0.662], [5.804, 4.889, 6.966], [9.395, 6.348, 9.499], [4.253, 4.607, 2.909], [7.318, 6.633, 8.489], [7.684, 4.07, 7.651], [7.665, 7.705, 1.203], [5.418, 1.547, 0.699], [6.225, 4.171, 9.168], [8.669, 3.33, 6.078], [0.909, 7.828, 0.184], [4.836, 6.424, 7.864], [0.306, 0.315, 1.054], [7.943, 7.359, 4.054], [9.657, 3.22, 8.753], [9.357, 4.88, 7.291], [4.751, 7.719, 5.237], [0.186, 7.921, 4.004], [5.148, 7.917, 6.912]], "N": [[7.296, 0.914, 1.978], [5.656, 5.658, 1.046], [9.387, 0.566, 3.211], [4.894, 9.347, 1.66], [8.683, 2.905, 2.627], [6.219, 9.273, 4.288], [8.271, 4.489, 0.611], [3.893, 0.291, 8.563], [7.013, 7.672, 1.979], [7.74, 5.325, 5.474], [5.727, 6.342, 3.68], [4.303, 3.821, 0.117], [4.709, 1.866, 2.852], [5.772, 3.484, 4.308], [7.602, 5.176, 2.808], [7.361, 1.999, 9.341], [6.397, 3.24, 1.696], [3.129, 1.536, 1.08]], "Si": [[1.198, 1.181, 7.718], [1.72, 7.368, 4.885], [6.568, 4.981, 4.229], [3.924, 5.562, 0.442], [7.699, 3.594, 9.011], [6.497, 9.198, 2.583], [0.971, 7.091, 7.163], [0.413, 3.687, 3.189], [2.406, 0.495, 9.581], [4.936, 8.819, 9.559], [4.645, 1.649, 7.503], [3.616, 8.439, 2.615]]}}, "structure_relaxed_by_dft": {"cubic_cell_side_angstrom": 9.667, "positions_angstrom": {"B": [[8.76, 4.43, 6.219], [3.717, 6.246, 8.28], [2.251, 5.546, 1.817], [4.745, 3.227, 5.357], [6.847, 9.35, 5.644], [6.117, 8.393, 7.005], [6.698, 1.865, 0.989], [5.645, 2.884, 2.987], [1.216, 3.621, 9.071], [8.565, 9.298, 6.016], [2.66, 0.396, 6.224], [4.583, 7.152, 4.118], [9.35, 5.413, 4.847], [2.237, 3.225, 3.466], [0.204, 9.559, 2.119], [0.837, 0.904, 4.078], [3.548, 0.326, 4.741], [3.43, 4.785, 7.471], [7.418, 7.656, 8.006], [7.497, 0.858, 8.346], [7.801, 3.953, 1.888], [3.489, 5.858, 4.503], [1.422, 4.707, 0.619], [8.289, 8.963, 8.796], [3.627, 4.7, 5.742], [8.087, 6.73, 5.339], [2.809, 3.208, 5.073], [3.498, 7.401, 9.527], [9.424, 5.321, 0.286], [3.708, 1.806, 5.651], [8.979, 8.222, 7.346], [2.605, 7.647, 8.088], [2.23, 1.789, 2.274], [2.11, 2.354, 6.394], [9.002, 0.352, 7.531], [2.456, 0.336, 3.37], [0.545, 5.561, 1.764], [2.069, 4.225, 6.478], [6.208, 0.48, 7.16], [0.663, 5.175, 6.373], [4.798, 8.883, 4.462], [2.678, 7.158, 1.487], [8.409, 1.543, 2.68], [6.475, 6.349, 2.351], [4.128, 3.442, 8.318], [1.999, 8.236, 0.153], [2.625, 6.491, 3.235], [2.428, 3.361, 7.943], [9.243, 6.914, 4.084], [3.134, 9.148, 7.561], [4.469, 1.212, 1.57], [7.607, 7.888, 6.307], [1.93, 9.408, 4.848], [3.444, 1.82, 3.636], [6.548, 9.053, 8.563], [9.096, 5.621, 3.018], [3.004, 4.774, 3.161], [4.899, 4.174, 6.873], [1.155, 2.44, 4.785], [5.677, 4.184, 0.713], [7.692, 1.032, 6.523]], "H": [[9.336, 9.273, 5.156], [7.739, 2.057, 5.948], [1.505, 3.375, 0.719], [8.747, 8.807, 0.202], [5.933, 6.203, 0.328], [0.125, 3.055, 5.0], [0.67, 8.472, 2.2], [1.107, 1.868, 1.909], [3.764, 3.051, 0.655], [5.942, 4.753, 6.879], [9.392, 6.135, 9.07], [4.153, 4.539, 2.894], [7.264, 6.573, 8.495], [7.732, 4.0, 7.605], [7.623, 7.716, 1.155], [5.377, 1.561, 0.686], [6.191, 4.263, 9.186], [8.684, 3.272, 6.154], [0.877, 7.862, 0.167], [4.913, 6.379, 8.134], [0.127, 0.393, 1.038], [8.092, 7.37, 3.994], [0.165, 3.033, 8.925], [9.409, 4.888, 7.272], [4.642, 7.82, 5.246], [0.292, 7.874, 3.841], [5.078, 7.831, 6.905]], "N": [[7.29, 0.939, 1.98], [5.562, 5.669, 1.124], [9.363, 0.612, 3.248], [4.86, 9.361, 1.686], [8.682, 2.946, 2.651], [6.205, 9.282, 4.265], [8.298, 4.441, 0.54], [3.9, 0.304, 8.58], [7.015, 7.683, 1.97], [7.824, 5.259, 5.436], [5.77, 6.372, 3.733], [4.318, 3.803, 0.159], [4.659, 1.939, 2.833], [5.777, 3.482, 4.303], [7.605, 5.203, 2.766], [7.288, 1.984, 9.301], [6.407, 3.258, 1.681], [3.104, 1.572, 1.067]], "Si": [[1.161, 1.095, 7.628], [1.618, 7.471, 4.856], [6.601, 4.973, 4.21], [3.719, 5.484, 0.519], [7.583, 3.593, 8.988], [6.501, 9.209, 2.579], [0.983, 7.035, 7.11], [0.332, 3.769, 3.363], [2.393, 0.517, 9.57], [4.904, 8.817, 9.604], [4.622, 1.65, 7.521], [3.554, 8.549, 2.667]]}}, "run_times": ["melt and quenches on learned NEPs in LAMMPS, and an anneal on PET-MAD-S 1.6, 6 runs (118 to 122 atoms): 8,663 to 8,909 s each on 4 vCPUs (AMD EPYC).", "r²SCAN+rVV10 relaxation in VASP, 6 runs (118 to 122 atoms): 322 to 920 s each on 16 vCPUs (AMD EPYC, Intel Xeon).", "r²SCAN response to a field in VASP, 4 runs (118 to 122 atoms): 607 to 1,106 s each on 16 vCPUs (AMD EPYC, Intel Xeon).", "r²SCAN+rVV10 force constants in VASP, 4 runs (118 to 122 atoms): 364 to 807 s each on 16 vCPUs (AMD EPYC, Intel Xeon).", "r²SCAN+rVV10 elastic constants in VASP, 6 runs (118 to 122 atoms): 692 to 1,438 s each on 16 vCPUs (AMD EPYC, Intel Xeon).", "HSE06 levels in VASP, 4 runs (118 to 122 atoms): 55 to 100 s each on 16 vCPUs (AMD EPYC).", "r²SCAN optical spectrum in VASP, 4 runs (118 to 122 atoms): 211 to 409 s each on 16 vCPUs (AMD EPYC, Intel Xeon)."]}